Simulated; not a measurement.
{"material": "amorphous Al₆₀La₂₅Hf₁₅ oxide", "family": "amorphous high-κ oxides", "design": {"base": "Al", "second": "La", "second_percent": 25, "third": "Hf", "third_percent": 15, "fourth": null, "fourth_percent": 0, "nitrogen": 0}, "nominal_atomic_percent": {"Al": 23.3, "Hf": 5.83, "La": 9.71, "O": 61.17}, "method": "One cell of this glass, which learned potentials quenched from the melt and DFT then relaxed. One cell's values scatter about the glass's. Springs kept the hot anions from pairing. So fast a quench leaves more disorder than a real glass has, and the composition may really crystallise or unmix. VASP then calculated the cells in r²SCAN+rVV10 at one k-point, without spin. A cell counts as relaxed if no force is over 0.15 eV/Å. A learned potential proposes how the ions follow a strain or a field, and directions in which it slides are pinned. That can leave one cell's modulus a fifth too high. The moduli are Voigt's averages, an upper bound. Neighbours are counted within 1.32 times the cation's usual distance to its three nearest anions, and their means are over the cations. The mean bond length averages each kind of bond's median. The formation energy is from the elements' crystals and molecules, whose runs had their own cutoff and k-meshes, with no correction. The electrons' responses are plain r²SCAN's. The spectrum is of independent electrons on a finer mesh, with the empty bands raised by HSE06's shift. Tauc's line is fitted where α is 30,000 to 200,000 per cm, and no gap is given where it ends well below the cells' lowest transitions. The index is at 633 nm, from ε∞ in a finite field, with that spectrum's dispersion.", "check_against_measurements": {"summary": "Against measurements on dense films and bulk glasses of oxides and oxynitrides, this method's mean error, and its root-mean-square error in a change, were: density 1% low and 5% (45 cases); Young's modulus 18% low and 21% (29 cases); index 1% high and 3% (34 cases); dielectric constant κ 3% low and 37% (76 cases); Tauc gap 13% low and 23% (31 cases, and 1 with no value). Over amorphous materials of all sorts, they were 1% high and 2% for 50 bond lengths, and 1% high and 13% for 53 coordination numbers. No formation energy or thermal conductivity was compared.", "properties": {"density": {"bar": "met", "least_change_taken_as_resolved": "12%"}, "Young's modulus": {"bar": "missed, with an error in a change of 21% (23% among films), against a bar of 11% and 64% for predicting no change", "least_change_taken_as_resolved": "26%"}, "refractive index": {"bar": "missed, with an error in a change of 4.1% among films, against a bar of 3.5% and 19% for predicting no change", "least_change_taken_as_resolved": "7%"}, "dielectric constant κ": {"bar": "missed, with an error in a change of 37% (45% among films), against a bar of 15% and 90% for predicting no change", "least_change_taken_as_resolved": "57%"}, "Tauc gap": {"bar": "missed, with an error in a change of 23%, against a bar of 9% and 39% for predicting no change", "least_change_taken_as_resolved": "26%"}, "mean bond length": {"bar": "missed, with an error in a change of 2.7% among films, against a bar of 2% and 22% for predicting no change", "least_change_taken_as_resolved": "4%"}, "mean coordination number": {"bar": "missed, with an error in a change of 13% (15% among films), against a bar of 10% and 69% for predicting no change", "least_change_taken_as_resolved": "17%"}}}, "atoms_in_the_cell": {"Al": 24, "Hf": 6, "La": 10, "O": 63}, "density_g_per_cm3": 5.167, "youngs_modulus_gpa": 132.372, "mean_coordination": 5.525, "mean_bond_length_angstrom": 2.113, "formation_energy_ev_per_atom": -3.455, "bulk_modulus_gpa": 99.565, "shear_modulus_gpa": 51.772, "failures": [], "structure_from_the_learned_potential": {"cubic_cell_side_angstrom": 10.987, "positions_angstrom": {"Al": [[4.211, 9.227, 4.28], [1.639, 2.786, 5.463], [5.233, 9.158, 9.888], [1.801, 9.642, 10.421], [9.08, 9.483, 3.986], [0.63, 9.395, 2.756], [10.511, 1.459, 6.605], [4.716, 4.513, 10.177], [7.16, 1.531, 0.151], [4.21, 2.13, 0.904], [0.818, 0.072, 8.513], [0.202, 3.222, 9.172], [9.039, 0.502, 2.168], [2.811, 4.526, 7.876], [10.025, 4.571, 6.966], [3.027, 0.669, 3.239], [5.189, 6.737, 3.807], [7.356, 7.722, 5.041], [8.001, 4.173, 9.902], [3.589, 7.0, 9.008], [1.181, 1.248, 0.51], [9.004, 9.744, 7.213], [3.828, 10.15, 7.189], [7.86, 1.587, 7.963]], "Hf": [[8.952, 3.199, 4.634], [3.341, 4.006, 3.436], [7.258, 7.369, 8.608], [1.771, 4.682, 0.282], [9.927, 3.138, 1.53], [1.262, 10.08, 5.695]], "La": [[6.81, 8.713, 1.708], [9.202, 9.642, 10.496], [0.414, 7.198, 8.556], [6.305, 4.757, 6.384], [6.77, 4.465, 2.229], [1.725, 6.696, 5.151], [4.418, 1.759, 8.36], [10.092, 6.504, 1.899], [3.087, 7.516, 1.35], [6.412, 0.796, 4.967]], "O": [[6.313, 4.278, 10.81], [0.638, 2.874, 10.855], [3.606, 7.678, 3.657], [4.379, 5.24, 4.536], [8.557, 4.623, 6.072], [4.562, 10.288, 8.769], [4.558, 10.798, 3.517], [7.862, 0.011, 0.754], [2.953, 5.141, 1.878], [6.967, 8.928, 10.01], [8.762, 1.649, 6.346], [10.579, 10.625, 7.067], [4.729, 0.436, 6.424], [6.735, 6.075, 4.447], [5.848, 8.494, 4.339], [1.841, 0.428, 10.077], [6.899, 7.227, 6.711], [10.475, 1.075, 1.024], [4.702, 9.041, 0.554], [1.993, 10.289, 3.66], [1.5, 4.418, 9.062], [2.224, 10.813, 7.507], [6.99, 3.033, 4.456], [3.621, 5.89, 10.392], [5.425, 1.37, 10.894], [1.714, 4.374, 4.588], [0.465, 4.392, 1.833], [9.723, 1.871, 3.291], [9.079, 4.443, 3.059], [9.09, 8.281, 8.276], [7.894, 2.317, 9.639], [7.91, 2.379, 1.503], [7.475, 5.437, 8.761], [0.91, 1.143, 5.556], [2.878, 2.134, 4.198], [2.682, 1.315, 1.556], [0.102, 1.697, 8.33], [6.396, 2.327, 7.338], [10.756, 9.556, 4.484], [7.929, 10.762, 3.432], [0.328, 9.589, 9.418], [9.024, 4.505, 0.322], [4.515, 4.271, 8.425], [10.768, 3.215, 6.034], [2.666, 3.103, 6.895], [9.921, 9.823, 2.211], [0.897, 6.432, 0.057], [0.897, 7.617, 2.968], [8.263, 9.326, 5.677], [8.676, 7.684, 0.582], [1.492, 9.514, 1.117], [9.75, 4.074, 8.652], [8.174, 10.881, 8.284], [0.992, 8.334, 6.653], [3.524, 3.298, 10.765], [8.448, 7.879, 3.577], [4.794, 2.964, 2.334], [0.103, 5.877, 6.753], [2.623, 8.304, 9.665], [2.842, 6.273, 7.589], [5.186, 7.617, 8.882], [3.336, 9.192, 5.809], [5.574, 6.654, 2.073]]}}, "structure_relaxed_by_dft": {"cubic_cell_side_angstrom": 10.977, "positions_angstrom": {"Al": [[4.219, 9.222, 4.27], [1.631, 2.783, 5.454], [5.227, 9.154, 9.885], [1.814, 9.648, 10.411], [9.075, 9.473, 3.97], [0.622, 9.397, 2.756], [10.491, 1.455, 6.597], [4.721, 4.507, 10.172], [7.149, 1.527, 0.142], [4.203, 2.126, 0.903], [0.826, 0.078, 8.496], [0.193, 3.217, 9.171], [9.007, 0.522, 2.16], [2.804, 4.518, 7.869], [10.013, 4.575, 6.969], [3.02, 0.675, 3.227], [5.19, 6.727, 3.804], [7.359, 7.714, 5.044], [7.996, 4.167, 9.894], [3.588, 6.995, 9.003], [1.175, 1.235, 0.509], [9.001, 9.73, 7.205], [3.824, 10.122, 7.177], [7.84, 1.581, 7.951]], "Hf": [[8.96, 3.205, 4.634], [3.332, 4.012, 3.436], [7.253, 7.367, 8.616], [1.775, 4.667, 0.281], [9.934, 3.128, 1.532], [1.26, 10.083, 5.682]], "La": [[6.795, 8.695, 1.707], [9.201, 9.646, 10.486], [0.414, 7.196, 8.551], [6.306, 4.754, 6.388], [6.772, 4.45, 2.243], [1.733, 6.704, 5.161], [4.39, 1.744, 8.348], [10.088, 6.491, 1.901], [3.058, 7.507, 1.347], [6.391, 0.82, 4.928]], "O": [[6.314, 4.247, 10.81], [0.63, 2.865, 10.849], [3.615, 7.672, 3.641], [4.375, 5.243, 4.542], [8.558, 4.635, 6.06], [4.547, 10.272, 8.76], [4.552, 10.791, 3.501], [7.837, 0.0, 0.748], [2.955, 5.144, 1.879], [6.958, 8.916, 10.013], [8.743, 1.655, 6.337], [10.57, 10.614, 7.056], [4.742, 0.405, 6.41], [6.735, 6.072, 4.451], [5.848, 8.482, 4.331], [1.852, 0.441, 10.057], [6.892, 7.232, 6.715], [10.452, 1.071, 1.009], [4.69, 9.034, 0.562], [1.982, 10.293, 3.652], [1.496, 4.408, 9.058], [2.232, 10.82, 7.486], [6.993, 3.05, 4.444], [3.623, 5.885, 10.386], [5.415, 1.368, 10.876], [1.71, 4.377, 4.595], [0.493, 4.366, 1.849], [9.722, 1.86, 3.299], [9.086, 4.442, 3.052], [9.088, 8.272, 8.274], [7.891, 2.311, 9.628], [7.922, 2.342, 1.508], [7.455, 5.431, 8.763], [0.894, 1.145, 5.537], [2.869, 2.134, 4.193], [2.67, 1.322, 1.554], [0.093, 1.694, 8.323], [6.38, 2.335, 7.334], [10.748, 9.529, 4.481], [7.907, 10.75, 3.427], [0.343, 9.588, 9.404], [9.022, 4.492, 0.329], [4.507, 4.266, 8.419], [10.754, 3.216, 6.035], [2.654, 3.091, 6.893], [9.901, 9.826, 2.217], [0.895, 6.422, 0.062], [0.9, 7.617, 2.958], [8.267, 9.308, 5.665], [8.683, 7.676, 0.563], [1.473, 9.538, 1.115], [9.737, 4.08, 8.653], [8.16, 10.866, 8.272], [0.998, 8.339, 6.659], [3.516, 3.299, 10.76], [8.446, 7.862, 3.565], [4.786, 2.954, 2.341], [0.113, 5.87, 6.743], [2.623, 8.295, 9.669], [2.834, 6.265, 7.588], [5.18, 7.618, 8.869], [3.328, 9.177, 5.788], [5.594, 6.63, 2.072]]}}, "run_times": ["melt and quench on the learned potential PET-MAD-S 1.6 (with VASP's single points, to correct its pressure), 6 runs (103 atoms): 7,351 to 11,775 s each on 4 vCPUs (AMD EPYC).", "r²SCAN+rVV10 relaxation in VASP, 6 runs (103 atoms): 482 to 3,006 s each on 16 vCPUs (AMD EPYC).", "r²SCAN response to a field in VASP, 4 runs (103 atoms): 1,612 to 2,923 s each on 16 vCPUs (AMD EPYC).", "r²SCAN+rVV10 force constants in VASP, 4 runs (103 atoms): 863 to 1,323 s each on 16 vCPUs (AMD EPYC, Intel Xeon).", "r²SCAN+rVV10 elastic constants in VASP, 6 runs (103 atoms): 972 to 3,321 s each on 16 vCPUs (AMD EPYC, Intel Xeon).", "HSE06 levels in VASP, 4 runs (103 atoms): 171 to 301 s each on 16 vCPUs (AMD EPYC, Intel Xeon).", "r²SCAN optical spectrum in VASP, 4 runs (103 atoms): 821 to 1,273 s each on 16 vCPUs (AMD EPYC, Intel Xeon)."]}